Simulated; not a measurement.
{"formula": "Li3SrMnN3", "space_group": "R-3", "property": "band gap and magnetic moments under pressure", "method": {"name": "r²SCAN, from cells of slightly less and more volume with the shape and atoms relaxed, at 0 K", "program": "dft", "known_error": "In our tests of r²SCAN on nine mostly stiff crystals without moments, the gap's dE/d ln V was on average 1.0 eV from the measured one and its dE/dP 7 meV per GPa, though a soft crystal's error per GPa can be many times that, and those tests say nothing of a magnet's slopes."}, "notes": ["The remaining notes are on the crystal's structure and ground state.", "r²SCAN can choose the wrong magnetic order, or give one to a crystal that really has none."], "caution": "Some of these results are doubtful; see the notes after them.", "values": {"gap_slope_with_pressure_meV_per_GPa": -9.5, "gap_slope_with_log_volume_eV": 0.82, "least_direct_gap_slope_with_log_volume_eV": 0.6, "log_moment_slope_with_log_volume": 0.77, "hydrostatic_bulk_modulus_GPa": 86.4}, "structure": {"cell": {"a": 5.822, "c": 18.981}, "sites": [["Li", "18f", 0.0256, 0.3933, 0.3691], ["Sr", "6c", 0, 0, 0.1625], ["Mn", "6c", 0, 0, 0.4335], ["N", "18f", 0.0052, 0.2945, 0.5903]], "relaxed_in": "r²SCAN", "starting_structure": "a measured one from the Crystallography Open Database"}, "ground_state": {"method": "r²SCAN", "program": "dft", "energy_above_hull_meV_per_atom": 0, "band_gap_eV": 1.39, "magnetic_order": "antiferromagnetic"}, "notes_on_the_results": {"notes": ["With 2% less and more volume (steps of 0.02 in ln V), and the shape and atoms relaxed, in the same magnetic order, the pressure changes by +1.80 and −1.65 GPa, which is a bulk modulus of 86.4 GPa. Each 1% of volume changes a by 0.31% and c by 0.39%.", "The r²SCAN gap changes by −18 meV when squeezed and by +15 meV when stretched, so dE/d ln V is 0.82 eV and dE/dP is −9.5 meV per GPa.", "The least direct gap changes by −13 meV when squeezed and by +11 meV when stretched, so its dE/d ln V is 0.60 eV and its dE/dP is −6.9 meV per GPa.", "The integral of the spin density's size, which is 0.32 μB per atom, changes by −1.52% when squeezed and by +1.56% when stretched, so d ln m/d ln V is 0.77.", "A slope of under 1 eV in the volume is within the method's error, so even its sign is unsure.", "The remaining notes are on the crystal's structure and ground state.", "Without a U, the gap in r²SCAN of a compound with moments on an open d shell can be several times too narrow."]}, "run_times": {"this_property": ["r²SCAN relaxation in a fixed cell, 5 runs (16 atoms, 245 k-points, spin-polarised): from 17 s (1 step) to 31 s (4 steps) on 16 vCPUs (AMD EPYC), summing to 1.9 min.", "r²SCAN single point with band energies, 3 runs (16 atoms, 245 k-points, bands at 36 k-points, spin-polarised): 17 to 21 s each on 16 vCPUs (AMD EPYC), summing to 58 s.", "Together these used 46 vCPU-minutes."]}}